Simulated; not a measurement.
{"formula": "LiTeO2Cl", "space_group": "P2_1/m", "property": "band gap", "method": {"name": "HSE06, without phonons or spin–orbit coupling, but for the values that name the coupling", "program": "dft", "known_error": "In our tests on 150 semiconductors to which it gave 1 to 4 eV, HSE06 missed the measured gap by 0.3 eV on average, and was up to about 1 eV too narrow in ionic ones."}, "notes": ["HSE06's band edges were sought on its k-mesh, at points where the ground state's bands lie at or near their edges, and where its own levels pointed to a narrower gap. So a place that symmetry doesn't fix is usually taken from those bands, and is only rough.", "The change that spin–orbit coupling makes to the gap is from HSE06 made self-consistent with it.", "In our tests on 16 gaps under 4 eV, HSE06 with the coupling was 0.2 eV narrower than measured on average, and it can be 1 eV narrower in an ionic crystal.", "Coordinates of k are in the reciprocal axes of the conventional cell."], "structure": {"cell": {"a": 6.677, "b": 4.04, "c": 6.852, "beta": 113.24}, "sites": [["Li", "2e", 0.0629, 0.25, 0.3911], ["Te", "2e", 0.5674, 0.25, 0.3335], ["Cl", "2e", 0.7681, 0.25, 0.0515], ["O", "2e", 0.4281, 0.25, 0.5597], ["O", "2e", 0.8517, 0.25, 0.5278]], "relaxed_in": "r²SCAN+rVV10", "starting_structure": "a calculated one from the Alexandria database"}, "values": {"band_gap_eV": 3.88, "gap_type": "indirect", "valence_top_at": "Γ", "conduction_bottom_at": "near k = (0.56, 0.36, −0.25)", "least_direct_gap_eV": 4.21, "least_direct_gap_at": "near k = (0.26, 0, 0)", "band_gap_with_spin_orbit_eV": 3.81, "least_direct_gap_with_spin_orbit_eV": 4.16}, "ground_state": {"method": "r²SCAN+rVV10", "program": "dft", "energy_above_hull_meV_per_atom": 82, "band_gap_eV": 3.19, "band_gap_with_spin_orbit_eV": 3.13, "magnetic_order": "none"}, "run_times": {"this_property": ["HSE06 single point with band energies, 2 runs (10 atoms): 12 s (24 k-points, bands at 2 k-points) and 20 s (45 k-points, bands at 11 k-points) on 16 vCPUs (Intel Xeon).", "HSE06+SOC single point with band energies (10 atoms, 24 k-points, bands at 2 k-points): 72 s on 16 vCPUs (Intel Xeon).", "Together these used 28 vCPU-minutes."]}}